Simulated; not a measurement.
{"formula": "LaBi3O4I4", "space_group": "Amm2", "property": "effective masses", "method": {"name": "r²SCAN+rVV10 without spin–orbit coupling or phonons, as the bare bands' conductivity masses, averaged over each edge's carriers at 300 K", "program": "The DFT code and BoltzTraP2 26.3.1", "known_error": "Without spin–orbit coupling, masses in compounds of Tl, Pb, Bi, Po or At can be far off, and in our tests on two lead chalcogenides were about four times the measured ones or more."}, "notes": ["The layers lie in the ab plane.", "A carrier's mass is the harmonic mean over directions.", "The distance to the next band is the least at one k-point, among the states within 0.1 eV of the edge.", "Spin–orbit coupling on its heavy atoms can change the masses markedly.", "Values are capped at 50 mₑ. A heavier mass is only rough, and the interpolation's noise can make it far too light.", "Coordinates of k are in the reciprocal axes of the conventional cell.", "The remaining notes are on the crystal's structure and ground state.", "Without spin–orbit coupling, a wide gap in r²SCAN+rVV10 of an oxide of Bi is typically within about 10% of the measured edge of absorption.", "With spin–orbit coupling a gap in r²SCAN+rVV10 is usually too narrow, so it needn't be nearer the real one than the gap without."], "values": {"electron_mass_mₑ": 0.29, "electron_masses_by_direction_mₑ": {"along b": 0.22, "along a": 0.23, "along c": 0.77}, "electron_mass_within_layers_mₑ": 0.22, "electron_density_of_states_mass_mₑ": 0.32, "effective_density_of_conduction_states_at_300_K_per_cm3": 4.6e+18, "conduction_bottom_at": "zone-boundary point k = (0, 0, 1)", "distance_to_the_next_conduction_band_eV": 1.5, "hole_mass_mₑ": 0.89, "hole_masses_by_direction_mₑ": {"along b": 0.48, "along a": 0.77, "along c": "over 50"}, "hole_mass_within_layers_mₑ": 0.59, "hole_density_of_states_mass_mₑ": 3.5, "effective_density_of_valence_states_at_300_K_per_cm3": 1.6e+20, "valence_top_at": "zone-boundary point k = (0.5, 0, 0)", "distance_to_the_next_valence_band_eV": 0.13}, "structure": {"cell": {"a": 4.035, "b": 8.05, "c": 18.473}, "sites": [["La", "2a", 0, 0, 0], ["Bi", "2a", 0, 0, 0.4934], ["Bi", "4e", 0.5, 0.2505, 0.3654], ["O", "2b", 0.5, 0, 0.431], ["O", "2b", 0.5, 0, 0.9304], ["O", "4d", 0, 0.2418, 0.4301], ["I", "2a", 0, 0, 0.2657], ["I", "2a", 0, 0, 0.7665], ["I", "4e", 0.5, 0.2491, 0.098]], "relaxed_in": "r²SCAN+rVV10", "starting_structure": "a calculated one, made by putting other elements into a structure from the Materials Project or the Crystallography Open Database and relaxing it with the learned potential PET-OMat"}, "ground_state": {"method": "r²SCAN+rVV10", "program": "dft", "energy_above_hull_meV_per_atom": 5, "magnetic_order": "none"}, "notes_on_the_results": {"notes": ["Holes, whose edge lies at the zone-boundary point k = (0.5, 0, 0): 0.48 mₑ along b, 0.77 along a and 180 along c, with a harmonic mean of 0.89. Within the layers the mass runs from 0.48 mₑ along b to 0.77 along a, with a harmonic mean of 0.59. Their density-of-states mass, with all bands and valleys, is 3.49 mₑ. At the edge's own wavevector, the next band lies 0.23 eV lower. Among the states within 0.1 eV of the edge, that vertical distance falls to about 0.13 eV."]}, "run_times": {"this_property": ["r²SCAN+rVV10 single point with band energies, 6 runs (12 atoms, 32 k-points): from 9 s (bands at 42 k-points) to 52 s (bands at 320 k-points) on 16 vCPUs, summing to 2.6 min.", "BoltzTraP2, band interpolation and Boltzmann transport (12 atoms, 6 bands, 724 irreducible k-points): 23 s on 4 vCPUs (AMD EPYC).", "Together these used 44 vCPU-minutes."]}}